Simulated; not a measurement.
{"material": "amorphous Al₆₂Hf₃₈ oxide", "family": "amorphous high-κ oxides", "design": {"base": "Hf", "second": "Al", "second_percent": 62, "third": null, "third_percent": 0, "fourth": null, "fourth_percent": 0, "nitrogen": 0}, "nominal_atomic_percent": {"Al": 23.05, "Hf": 14.13, "O": 62.83}, "method": "The learned potential PET-MAD-S 1.6 cooled 6 melts of about 100 atoms (starting temperature 3900 to 4100 K) at 85 to 91 K/ps, with its pressure corrected to DFT's, to 45% of their starting temperature, and then to 300 K in a few ps. r²SCAN+rVV10 then relaxed each glass's atoms and volume at 0 K. Springs kept the hot anions from pairing. So fast a quench leaves more disorder than a real glass has, and the composition may really crystallise or unmix. VASP then calculated the cells in r²SCAN+rVV10 at one k-point, without spin. A cell counts as relaxed if no force is over 0.15 eV/Å. A learned potential proposes how the ions follow a strain or a field, and directions in which it slides are pinned. That can leave one cell's modulus a fifth too high. The moduli are Voigt's averages, an upper bound. Neighbours are counted within 1.32 times the cation's usual distance to its three nearest anions, and their means are over the cations. The mean bond length averages each kind of bond's median. The formation energy is from the elements' crystals and molecules, whose runs had their own cutoff and k-meshes, with no correction. The electrons' responses are plain r²SCAN's. The spectrum is of independent electrons on a finer mesh, with the empty bands raised by HSE06's shift. Tauc's line is fitted where α is 30,000 to 200,000 per cm, and no gap is given where it ends well below the cells' lowest transitions. The index is at 633 nm, from ε∞ in a finite field, with that spectrum's dispersion.", "check_against_measurements": {"summary": "Against measurements on dense films and bulk glasses of oxides and oxynitrides, this method's mean error, and its root-mean-square error in a change, were: density 1% low and 5% (45 cases); Young's modulus 18% low and 21% (29 cases); index 1% high and 3% (34 cases); dielectric constant κ 3% low and 37% (76 cases); Tauc gap 13% low and 23% (31 cases, and 1 with no value). Over amorphous materials of all sorts, they were 1% high and 2% for 50 bond lengths, and 1% high and 13% for 53 coordination numbers. No formation energy or thermal conductivity was compared.", "properties": {"density": {"bar": "met", "least_change_taken_as_resolved": "12%"}, "Young's modulus": {"bar": "missed, with an error in a change of 21% (23% among films), against a bar of 11% and 64% for predicting no change", "least_change_taken_as_resolved": "26%"}, "refractive index": {"bar": "missed, with an error in a change of 4.1% among films, against a bar of 3.5% and 19% for predicting no change", "least_change_taken_as_resolved": "7%"}, "dielectric constant κ": {"bar": "missed, with an error in a change of 37% (45% among films), against a bar of 15% and 90% for predicting no change", "least_change_taken_as_resolved": "57%"}, "Tauc gap": {"bar": "missed, with an error in a change of 23%, against a bar of 9% and 39% for predicting no change", "least_change_taken_as_resolved": "26%"}, "mean bond length": {"bar": "missed, with an error in a change of 2.7% among films, against a bar of 2% and 22% for predicting no change", "least_change_taken_as_resolved": "4%"}, "mean coordination number": {"bar": "missed, with an error in a change of 13% (15% among films), against a bar of 10% and 69% for predicting no change", "least_change_taken_as_resolved": "17%"}}}, "density_g_per_cm3": {"mean": 6.064, "standard_error": 0.067, "cells": 6}, "youngs_modulus_gpa": {"mean": 160.086, "standard_error": 6.477, "cells": 6}, "refractive_index": {"mean": 1.864, "standard_error": 0.01, "cells": 4}, "static_dielectric_constant": {"mean": 12.253, "standard_error": 0.705, "cells": 4}, "tauc_gap_ev": {"mean": 5.815, "standard_error": 0.094, "cells": 4}, "mean_coordination": {"mean": 5.288, "standard_error": 0.057, "cells": 6}, "mean_bond_length_angstrom": {"mean": 1.945, "standard_error": 0.004, "cells": 6}, "formation_energy_ev_per_atom": {"mean": -3.427, "standard_error": 0.004, "cells": 6}, "reuss_lower_bound_on_youngs_modulus_gpa": 147.737, "neighbours": {"Al": {"O": {"number": 4.652, "median_distance_angstrom": 1.812}}, "Hf": {"O": {"number": 6.333, "median_distance_angstrom": 2.106}}, "O": {"Al": {"number": 1.712, "median_distance_angstrom": 1.812}, "Hf": {"number": 1.419, "median_distance_angstrom": 2.106}}}, "spectrum": {"note": "Near and below the gap it includes the defect states that so fast a quench leaves.", "photon_energy_ev": [4.8, 5.3, 5.8, 6.3, 6.8, 7.3, 7.8, 8.3, 8.8], "epsilon_2": [0.0, 0.001, 0.036, 0.226, 0.825, 1.596, 2.433, 3.032, 3.276]}, "notes_on_the_results": {"remarks": ["HSE06's highest filled and lowest empty levels at Γ, which may be a defect's, lie 5.49, 5.79, 5.15, 5.60 eV apart in the cells. It puts the six levels on each side of the gap 1.16 eV further apart, on average, than r²SCAN does.", "Tauc's line is fitted to the cells' mean r²SCAN spectrum of independent electrons, raised by that much, where α is 30,000 to 200,000 cm⁻¹. α first reaches 10,000 cm⁻¹ at 6.00 eV and 100,000 cm⁻¹ at 6.75 eV.", "The cells' own indices are 1.866, 1.845, 1.891, 1.851, and those cells' mean density is 6.069 g/cm³."]}, "run_times": ["melt and quench on the learned potential PET-MAD-S 1.6 (with VASP's single points, to correct its pressure), 2 runs (97 atoms): 5,755 to 5,774 s each on 4 vCPUs (Intel Xeon).", "r²SCAN+rVV10 relaxation in VASP, 6 runs (97 to 102 atoms): 198 to 741 s each on 16 vCPUs (AMD EPYC, Intel Xeon).", "r²SCAN response to a field in VASP, 4 runs (97 to 102 atoms): 584 to 1,551 s each on 16 vCPUs (AMD EPYC, Intel Xeon).", "r²SCAN+rVV10 force constants in VASP, 4 runs (97 to 102 atoms): 416 to 525 s each on 16 vCPUs (AMD EPYC, Intel Xeon).", "r²SCAN+rVV10 elastic constants in VASP, 6 runs (97 to 102 atoms): 603 to 1,373 s each on 16 vCPUs (AMD EPYC, Intel Xeon).", "HSE06 levels in VASP, 4 runs (97 to 102 atoms): 119 to 205 s each on 16 vCPUs (AMD EPYC).", "r²SCAN optical spectrum in VASP, 4 runs (97 to 102 atoms): 352 to 506 s each on 16 vCPUs (AMD EPYC, Intel Xeon).", "melt and quench on the learned potential PET-MAD-S 1.6, 4 runs (97 to 102 atoms): 4,999 to 9,044 s each on 4 vCPUs (AMD EPYC)."]}